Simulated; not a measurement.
{"formula": "YFeIrSi2", "space_group": "I-4m2", "property": "band gap", "method": {"name": "HSE06, without phonons or spin–orbit coupling", "program": "dft", "known_error": "In our tests HSE06 closed several narrow gaps, of up to 0.3 eV, and an optical one of 0.75 eV. A zero can also be false where the real crystal has a lower symmetry."}, "notes": ["The remaining notes are on the crystal's structure and ground state.", "r²SCAN puts the magnetic metals Cr, Fe and Co too low in energy beside many of their compounds, so one that has been made can seem unstable, most of all where that element is among its competing phases.", "r²SCAN can give a metal moments that are too large, or that the real one lacks, and can choose the wrong order."], "caution": "Some of these results are doubtful; see the notes after them.", "values": {"band_gap_eV": 0.0}, "structure": {"cell": {"a": 4.016, "c": 9.793}, "sites": [["Y", "2a", 0, 0, 0], ["Fe", "2c", 0, 0.5, 0.25], ["Ir", "2d", 0, 0.5, 0.75], ["Si", "4e", 0, 0, 0.3736]], "relaxed_in": "r²SCAN", "starting_structure": "a calculated one from the Open Quantum Materials Database"}, "ground_state": {"method": "r²SCAN", "program": "dft", "energy_above_hull_meV_per_atom": 11, "band_gap_eV": 0.0, "band_gap_with_spin_orbit_eV": 0.0, "magnetic_order": "antiferromagnetic"}, "notes_on_the_results": {"notes": ["The moments change markedly in HSE06: one on Fe is 2.57 μB, against 1.46 μB in r²SCAN.", "In a metal a hybrid usually overstates the moments of d electrons, so the larger moment needn't be the right one."]}, "run_times": {"this_property": ["HSE06 single point with band energies (10 atoms, 108 k-points, bands at 10 k-points, spin-polarised): 70 s on 16 vCPUs (AMD EPYC).", "HSE06 single point (10 atoms, 108 k-points, spin-polarised): 34 s on 16 vCPUs (AMD EPYC).", "Together these used 28 vCPU-minutes."]}}